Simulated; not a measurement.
{"material": "amorphous SiO₂/largely crystalline HfO₂ with an oxide layer of 75% Po and 25% Dy", "family": "dipole layers between amorphous silica and largely crystalline hafnia", "design": {"dopant": "Dy", "codopant": "Po", "share": 75}, "added_cations_1e14_per_cm2": {"Dy": 1.81, "Po": 5.44}, "method": "Learned potentials made this structure. NEP89 quenched the two films, and PET-MAD relaxed them, and then, with every mass set to 25 u, melted the middle of the stack at 5000 K, held it at 3200 K for 4.5 ps, cooled it to 1400 K in 9 ps and then to 100 K, and relaxed it. r²SCAN in our DFT code at 500 eV (PAW, Γ point, dipole correction) then relaxed it for up to 12 steps, towards 0.12 eV/Å. Atoms tagged 0 stayed where the potentials put them, and those tagged 2 moved as one body. The undoped stacks' and crystalline oxides' values were calculated beforehand in our DFT code, with the same PAW files. A threshold shift is the vacuum step of a blank, which is the same stack with a layer of HfO₂, less this stack's. The learned potential is poor for open 4f shells, so it melted Y in place of Dy, and only the DFT relaxation tells the two apart. There Dy is trivalent, with its 4f electrons held in the core, so their levels are left out of the gap.", "check_against_measurements": "This method missed its check: for six elements, differences between mean shifts were 0.32 V off, where 0.25 was allowed and predicting no change gives 0.44. That supports a large change's direction, and not its size. The other quantities are unchecked. Measured with Dy alone, in other stacks: about −0.25 V from a 1 nm cap, of which an unknown share reached the interface (Van Elshocht et al., Journal of Vacuum Science and Technology B 27, 209, 2009). No measured shift was compared for Po.", "limits": "There is no silicon channel, gate metal or fixed charge, and the layer was put at the interface by hand. The potentials have no explicit long-range electrostatics. PET-MAD's energies favour large dipoles more than r²SCAN's do, so it probably exaggerates differences between layers. The slab's free faces can set its gap. The melt's height is fixed by an assumed volume for each oxide, which the added thickness mostly repeats.", "note": "This is one small glass. Its step scatters from glass to glass by 0.6 to 1.2 V, depending on the layer, so only the mean of many is a prediction. A state's shares are as our DFT code divides it among the atoms, and another division would give other shares.", "caution": "Some of these results are doubtful; see the notes after them.", "zero_of_the_shifts": "The blank only adds HfO₂ to HfO₂, which should shift nothing, yet its vacuum step lies 0.26 ± 0.05 V from that of the stack with no layer, for an unknown cause. So the zero of these shifts is unsure by about that much, and those from the blank were mostly more negative than the measured ones.", "threshold_shift_of_all_cells_V": {"mean": -0.756, "standard_error": 0.068, "cells": 127, "mean_from_the_stack_with_no_layer": -0.495}, "r2SCAN": {"vacuum_step_hafnia_less_silica_eV": -1.421, "slab_gap_eV": 3.134, "highest_filled_state_shares": {"O": 0.95, "Si": 0.0, "Hf": 0.05, "Po": 0.0, "Dy": 0.0}, "lowest_empty_state_shares": {"O": 0.49, "Si": 0.01, "Hf": 0.06, "Po": 0.43, "Dy": 0.01}, "threshold_shift_V": -0.239, "largest_force_left_eV_per_angstrom": 0.104, "dopants": {"Dy": {"effective_coordination_number": 5.62, "oxygen_bond_angstrom": 2.277, "share_of_its_oxygens_on_Si": 0.33, "share_of_its_oxygens_on_Hf": 0.75}, "Po": {"effective_coordination_number": 4.18, "oxygen_bond_angstrom": 2.138, "share_of_its_oxygens_on_Si": 0.2, "share_of_its_oxygens_on_Hf": 0.88}}, "Si_O_Si_bridges": 40, "oxygens_on_one_Si": 16, "O_O_bonds": 0}, "structure_from_the_learned_potentials": {"cell_angstrom": [10.5, 10.5, 29.0], "elements": "O O O O O O Si O O O O Si O Si O O O O O O Si Si O O O Si O O Si Si O O Si O O O Si Si O O O Si O Si O Si O O O O O Si Si Si O O Si Si O Si O Si O Si O O O Si O O O Si O Hf Hf O O Hf O Hf Hf O O Hf O O Hf O O O O O Hf Hf Hf O O O O O O Hf O Hf O O O Hf O Hf O Hf Hf Hf O O Hf O O O O O O Hf O O O O O O O O Hf O O O Hf Hf O O Hf Hf O O O O Po Po O O Dy Po O O O O O Po O O O Po Dy O O Po O", "tags": "01110010100100101010101110010100001011001011010001100111001001001101110112221122112222222111111122212222122211122111112121111222112112212122211111111111111111111111111", "positions_angstrom": [[5.513, 0.102, 5.477], [9.618, 0.751, 9.882], [10.25, 5.463, 16.049], [6.024, 7.058, 10.444], [1.048, 9.253, 6.241], [4.401, 6.578, 8.365], [4.315, 3.379, 9.566], [0.268, 1.223, 5.436], [6.482, 5.391, 12.373], [9.171, 1.807, 7.422], [7.974, 6.078, 5.308], [5.6, 1.312, 11.156], [6.774, 4.021, 6.286], [9.333, 6.546, 8.049], [9.883, 8.091, 16.79], [2.059, 8.61, 8.554], [9.428, 3.529, 14.33], [5.366, 3.629, 8.368], [9.319, 6.538, 9.662], [2.837, 3.448, 8.927], [5.102, 7.711, 9.3], [8.251, 4.642, 6.086], [4.66, 4.472, 10.725], [6.631, 8.046, 12.807], [5.097, 0.722, 12.562], [6.03, 10.327, 8.491], [4.247, 4.987, 6.323], [6.327, 0.348, 10.016], [10.263, 1.562, 8.574], [2.579, 8.799, 10.054], [8.074, 7.434, 7.495], [4.642, 2.486, 6.069], [9.298, 1.867, 5.802], [9.106, 3.44, 5.364], [8.093, 10.152, 11.97], [2.879, 0.58, 5.976], [7.678, 9.204, 13.239], [1.819, 10.407, 16.226], [4.71, 0.629, 7.95], [7.489, 8.835, 5.381], [1.85, 1.235, 12.924], [4.408, 0.924, 6.36], [2.15, 7.525, 10.913], [1.681, 10.294, 12.218], [7.22, 0.104, 7.438], [5.584, 4.056, 12.011], [5.75, 8.758, 8.254], [9.016, 5.047, 7.476], [2.831, 7.26, 6.42], [0.107, 9.953, 12.042], [2.202, 10.243, 10.673], [1.318, 0.357, 6.356], [1.547, 7.996, 7.147], [1.492, 3.719, 9.842], [7.123, 10.143, 14.491], [1.679, 3.222, 11.355], [7.268, 7.373, 6.061], [4.265, 6.544, 6.743], [4.298, 6.842, 12.656], [5.257, 3.793, 6.755], [1.049, 0.831, 7.893], [5.803, 6.855, 12.042], [5.643, 7.14, 6.101], [7.098, 10.354, 5.826], [4.367, 1.954, 10.322], [4.182, 8.754, 10.107], [0.276, 7.023, 7.429], [9.462, 0.435, 11.482], [1.164, 5.078, 13.426], [0.257, 2.982, 9.12], [8.124, 0.929, 5.164], [10.272, 5.837, 10.784], [8.849, 1.322, 15.718], [0.501, 1.694, 23.406], [0.502, 6.949, 23.404], [5.754, 2.847, 23.827], [0.405, 9.644, 18.637], [1.11, 6.862, 16.275], [9.255, 8.099, 23.828], [9.252, 9.534, 22.3], [2.426, 3.175, 16.791], [9.265, 4.236, 20.217], [2.247, 8.097, 23.83], [7.501, 6.95, 23.409], [7.501, 0.445, 21.819], [4.001, 0.445, 21.817], [2.252, 4.283, 22.307], [5.752, 8.098, 23.836], [9.252, 5.656, 23.777], [0.718, 3.784, 17.994], [3.882, 3.379, 18.409], [0.404, 10.293, 15.506], [9.032, 9.709, 15.776], [0.693, 3.035, 13.06], [7.708, 5.453, 19.584], [8.96, 9.576, 20.241], [7.505, 3.171, 22.012], [4.002, 5.696, 21.822], [0.505, 5.688, 21.824], [3.1, 0.138, 15.248], [0.503, 3.162, 22.015], [4.001, 6.947, 23.408], [5.749, 0.407, 23.774], [2.251, 9.532, 22.299], [7.882, 9.693, 17.716], [0.502, 8.412, 22.005], [2.254, 5.654, 23.778], [5.753, 4.287, 22.303], [2.43, 9.134, 13.064], [5.864, 3.202, 17.366], [4.189, 7.798, 18.77], [5.751, 9.535, 22.304], [9.255, 4.285, 22.306], [9.182, 8.352, 18.687], [3.22, 7.365, 15.057], [2.151, 8.914, 16.874], [2.234, 7.175, 12.83], [5.828, 4.603, 20.1], [2.25, 2.844, 23.835], [0.774, 7.362, 14.398], [4.002, 3.17, 22.018], [1.776, 2.871, 14.916], [1.425, 6.737, 18.551], [5.891, 8.667, 18.221], [5.69, 7.468, 15.963], [9.251, 0.404, 23.772], [4.003, 8.418, 22.019], [0.501, 0.438, 21.82], [9.364, 1.5, 19.083], [7.256, 7.27, 18.751], [7.501, 5.697, 21.824], [8.895, 8.544, 14.092], [2.346, 8.49, 18.803], [9.252, 2.846, 23.832], [5.75, 5.656, 23.777], [6.055, 9.711, 19.894], [7.502, 1.701, 23.401], [7.585, 0.56, 19.63], [7.501, 8.419, 22.018], [2.25, 0.402, 23.771], [4.001, 1.697, 23.403], [0.468, 5.106, 19.565], [2.319, 9.806, 20.223], [9.516, 6.559, 19.472], [6.499, 1.796, 18.558], [7.714, 4.295, 17.986], [9.786, 5.958, 13.69], [0.777, 0.937, 19.54], [5.1, 9.847, 16.786], [9.636, 4.688, 11.774], [9.314, 3.532, 16.715], [7.871, 2.147, 14.115], [1.044, 5.281, 9.932], [7.061, 3.259, 15.7], [0.054, 6.974, 11.971], [4.306, 2.766, 16.027], [5.302, 5.27, 17.386], [4.541, 5.741, 15.488], [6.486, 2.715, 11.564], [2.223, 4.412, 20.232], [4.713, 3.702, 13.3], [4.011, 5.224, 19.317], [3.737, 1.907, 13.953], [2.659, 5.28, 16.453], [9.563, 1.787, 12.42], [4.701, 9.104, 14.973], [1.846, 1.151, 17.339]]}, "structure_after_r2SCAN": {"cell_angstrom": [10.5, 10.5, 29.0], "elements": "O O O O O O Si O O O O Si O Si O O O O O O Si Si O O O Si O O Si Si O O Si O O O Si Si O O O Si O Si O Si O O O O O Si Si Si O O Si Si O Si O Si O Si O O O Si O O O Si O Hf Hf O O Hf O Hf Hf O O Hf O O Hf O O O O O Hf Hf Hf O O O O O O Hf O Hf O O O Hf O Hf O Hf Hf Hf O O Hf O O O O O O Hf O O O O O O O O Hf O O O Hf Hf O O Hf Hf O O O O Po Po O O Dy Po O O O O O Po O O O Po Dy O O Po O", "tags": "01110010100100101010101110010100001011001011010001100111001001001101110112221122112222222111111122212222122211122111112121111222112112212122211111111111111111111111111", "positions_angstrom": [[5.513, 0.102, 5.477], [9.637, 0.681, 9.837], [10.422, 5.267, 15.979], [6.113, 7.001, 10.366], [1.048, 9.253, 6.241], [4.401, 6.578, 8.365], [4.317, 3.363, 9.555], [0.268, 1.223, 5.436], [6.571, 5.34, 12.315], [9.171, 1.807, 7.422], [7.974, 6.078, 5.308], [5.65, 1.294, 11.121], [6.774, 4.021, 6.286], [9.333, 6.546, 8.049], [10.054, 7.902, 16.62], [2.059, 8.61, 8.554], [9.501, 3.408, 14.259], [5.366, 3.629, 8.368], [9.326, 6.519, 9.664], [2.837, 3.448, 8.927], [5.14, 7.686, 9.281], [8.251, 4.642, 6.086], [4.686, 4.446, 10.719], [6.681, 7.978, 12.731], [5.209, 0.676, 12.537], [6.03, 10.327, 8.491], [4.247, 4.987, 6.323], [6.37, 0.335, 10.002], [10.263, 1.562, 8.574], [2.627, 8.749, 10.034], [8.074, 7.434, 7.495], [4.642, 2.486, 6.069], [9.298, 1.867, 5.802], [9.106, 3.44, 5.364], [8.149, 10.105, 11.938], [2.879, 0.58, 5.976], [7.745, 9.11, 13.169], [1.997, 10.246, 16.083], [4.71, 0.629, 7.95], [7.489, 8.835, 5.381], [1.9, 1.136, 12.891], [4.408, 0.924, 6.36], [2.184, 7.467, 10.872], [1.725, 10.192, 12.198], [7.22, 0.104, 7.438], [5.648, 4.021, 11.967], [5.75, 8.758, 8.254], [9.016, 5.047, 7.476], [2.831, 7.26, 6.42], [0.154, 9.852, 11.988], [2.268, 10.19, 10.669], [1.318, 0.357, 6.356], [1.547, 7.996, 7.147], [1.5, 3.69, 9.84], [7.164, 9.99, 14.438], [1.74, 3.168, 11.338], [7.268, 7.373, 6.061], [4.265, 6.544, 6.743], [4.377, 6.761, 12.565], [5.257, 3.793, 6.755], [1.049, 0.831, 7.893], [5.872, 6.787, 11.952], [5.643, 7.14, 6.101], [7.098, 10.354, 5.826], [4.393, 1.942, 10.33], [4.23, 8.693, 10.139], [0.276, 7.023, 7.429], [9.529, 0.353, 11.424], [1.252, 4.972, 13.378], [0.238, 2.965, 9.162], [8.124, 0.929, 5.164], [10.278, 5.792, 10.764], [8.982, 1.151, 15.564], [0.732, 1.43, 23.202], [0.733, 6.685, 23.2], [5.985, 2.583, 23.623], [0.604, 9.4, 18.451], [1.311, 6.637, 16.149], [9.486, 7.834, 23.625], [9.483, 9.27, 22.096], [2.604, 2.988, 16.716], [9.488, 3.998, 20.017], [2.478, 7.832, 23.626], [7.732, 6.686, 23.205], [7.732, 0.18, 21.615], [4.232, 0.18, 21.613], [2.483, 4.019, 22.103], [5.983, 7.834, 23.632], [9.483, 5.392, 23.574], [0.908, 3.556, 17.869], [4.074, 3.19, 18.291], [0.57, 10.153, 15.386], [9.205, 9.544, 15.656], [0.76, 2.928, 13.033], [7.922, 5.222, 19.417], [9.201, 9.362, 20.042], [7.736, 2.907, 21.809], [4.233, 5.432, 21.618], [0.736, 5.423, 21.62], [3.274, 0.015, 15.113], [0.734, 2.897, 21.811], [4.232, 6.682, 23.204], [5.98, 0.142, 23.57], [2.482, 9.267, 22.095], [8.057, 9.476, 17.542], [0.732, 8.147, 21.802], [2.485, 5.39, 23.575], [5.984, 4.023, 22.099], [2.465, 9.024, 13.037], [6.022, 3.013, 17.265], [4.39, 7.537, 18.587], [5.982, 9.271, 22.101], [9.486, 4.021, 22.102], [9.368, 8.111, 18.507], [3.366, 7.168, 14.959], [2.353, 8.746, 16.699], [2.305, 7.065, 12.77], [6.04, 4.369, 19.894], [2.481, 2.579, 23.631], [0.865, 7.251, 14.338], [4.233, 2.905, 21.814], [1.867, 2.756, 14.863], [1.636, 6.545, 18.399], [6.087, 8.419, 18.026], [5.848, 7.309, 15.811], [9.482, 0.14, 23.569], [4.234, 8.154, 21.816], [0.732, 0.173, 21.617], [9.552, 1.261, 18.83], [7.466, 7.024, 18.547], [7.732, 5.433, 21.621], [8.983, 8.426, 13.969], [2.564, 8.3, 18.609], [9.483, 2.582, 23.628], [5.981, 5.392, 23.573], [6.278, 9.448, 19.702], [7.733, 1.436, 23.198], [7.785, 0.33, 19.439], [7.732, 8.154, 21.814], [2.481, 0.138, 23.567], [4.232, 1.432, 23.199], [0.681, 4.911, 19.417], [2.534, 9.588, 20.027], [9.716, 6.341, 19.319], [6.674, 1.568, 18.399], [7.893, 4.057, 17.825], [9.892, 5.85, 13.65], [0.933, 0.681, 19.367], [5.205, 9.659, 16.695], [9.652, 4.638, 11.752], [9.516, 3.301, 16.605], [7.968, 2.005, 14.035], [1.06, 5.249, 9.928], [7.153, 3.087, 15.556], [0.102, 6.899, 11.956], [4.459, 2.598, 15.889], [5.478, 5.092, 17.238], [4.719, 5.569, 15.365], [6.542, 2.685, 11.525], [2.452, 4.229, 20.041], [4.796, 3.672, 13.274], [4.228, 5.049, 19.177], [3.82, 1.821, 13.858], [2.862, 5.086, 16.349], [9.656, 1.702, 12.345], [4.83, 8.954, 14.874], [2.029, 0.955, 17.229]]}, "notes_on_the_results": {"known_limit": "Where our DFT code holds a lanthanide's 4f shell in the core, it uses pslibrary's PAW files with an added f projector. That projector was set by agreement with VASP, so a repeat in VASP isn't wholly independent. "}, "run_times": ["melt and quench of 2 cells with the learned potential PET-MAD, 64 runs (167 atoms): 2,096 to 4,806 s each on 4 vCPUs (AMD EPYC, Intel Xeon).", "r²SCAN relaxation in our DFT code, 128 runs (167 atoms): 538 to 2,374 s each on 16 vCPUs (AMD EPYC, Intel Xeon).", "HSE06 single point in our DFT code, 4 runs (167 atoms): 766 to 1,958 s each on 16 vCPUs (AMD EPYC, Intel Xeon)."]}